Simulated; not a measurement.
{"formula": "Cs2KCd2Br7", "space_group": "I4/mmm", "property": "band gap", "method": {"name": "HSE06, without phonons or spin–orbit coupling, but for the values that name the coupling", "program": "dft", "known_error": "In our tests on 31 oxides and halides of Zn, Cd, Ga, In, Ge, Sn or Sb, HSE06's gap was nearly always narrower than the measured one, by 0.55 eV on average."}, "notes": ["Coordinates of k are in the reciprocal axes of the conventional cell."], "values": {"band_gap_eV": 2.7, "gap_type": "indirect", "valence_top_at": "zone-boundary point k = (0.5, 0, 0.5)", "conduction_bottom_at": "Γ", "least_direct_gap_eV": 3.16, "least_direct_gap_at": "Γ", "band_gap_with_spin_orbit_eV": 2.63}, "structure": {"cell": {"a": 5.475, "c": 28.164}, "sites": [["Cs", "4e", 0, 0, 0.1784], ["K", "2a", 0, 0, 0], ["Cd", "4e", 0, 0, 0.4014], ["Br", "2b", 0, 0, 0.5], ["Br", "4e", 0, 0, 0.3056], ["Br", "8g", 0, 0.5, 0.0901]], "relaxed_in": "r²SCAN+rVV10", "starting_structure": "a calculated one from the Alexandria database"}, "ground_state": {"method": "r²SCAN+rVV10", "program": "dft", "energy_above_hull_meV_per_atom": 40, "band_gap_eV": 2.13, "magnetic_order": "none"}, "notes_on_the_results": {"notes": ["The gap with spin–orbit coupling is HSE06's, less the 0.07 eV that the coupling takes from the gap in r²SCAN on this structure."]}, "run_times": {"this_property": ["HSE06 single point with band energies (12 atoms, 25 k-points, bands at 5 k-points): 23 s on 16 vCPUs (Intel Xeon).", "r²SCAN single point, 2 runs (12 atoms): 8 s (25 k-points) and 13 s (100 k-points) on 4 vCPUs (Intel Xeon).", "r²SCAN single point with band energies, 2 runs (12 atoms, 25 k-points): 10 s (bands at 10 k-points) and 19 s (bands at 30 k-points) on 4 vCPUs (Intel Xeon).", "r²SCAN+SOC single point with band energies (12 atoms, 25 k-points, with a search for the band edges over many further k-points): 10 s on 16 vCPUs (Intel Xeon).", "Together these used 12 vCPU-minutes.", "Of these, the runs added for a study of the band edges with spin–orbit coupling (methods run: r²SCAN, r²SCAN+SOC) used 6.0 vCPU-minutes.", "A calculation may also rest on runs that weren't added for it."]}}